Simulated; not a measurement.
{"formula": "Zr3SnO8", "space_group": "I-42m", "property": "band gap under pressure", "method": {"name": "r²SCAN, from cells of slightly less and more volume with the shape and atoms relaxed, at 0 K", "program": "dft", "known_error": "In our tests of r²SCAN on nine mostly stiff crystals without moments, the gap's dE/d ln V was on average 1.0 eV from the measured one and its dE/dP 7 meV per GPa, though a soft crystal's error per GPa can be many times that."}, "notes": ["The slopes leave out spin–orbit coupling, which can change them.", "The remaining notes are on the crystal's structure and ground state.", "The gap in r²SCAN is typically 20 to 30% too narrow, by our tests."], "caution": "Some of these results are doubtful; see the notes after them.", "values": {"gap_slope_with_pressure_meV_per_GPa": null, "gap_slope_with_log_volume_eV": null, "least_direct_gap_slope_with_log_volume_eV": null, "hydrostatic_bulk_modulus_GPa": 189}, "structure": {"cell": {"a": 5.094, "c": 10.541}, "sites": [["Zr", "2a", 0, 0, 0], ["Zr", "4d", 0, 0.5, 0.25], ["Sn", "2b", 0, 0, 0.5], ["O", "8i", 0.2197, 0.2197, 0.1557], ["O", "8i", 0.2358, 0.2358, 0.4041]], "relaxed_in": "r²SCAN", "starting_structure": "a calculated one from the Alexandria database"}, "ground_state": {"method": "r²SCAN", "program": "dft", "energy_above_hull_meV_per_atom": 54, "band_gap_eV": 4.46, "band_gap_with_spin_orbit_eV": 4.46, "magnetic_order": "none"}, "notes_on_the_results": {"notes": ["With 2% less and more volume (steps of 0.02 in ln V), and the shape and atoms relaxed, the pressure changes by +3.98 and −3.58 GPa, which is a bulk modulus of 189 GPa. Each 1% of volume changes a by 0.25% and c by 0.50%.", "The r²SCAN gap changes by +29 meV when squeezed and by −42 meV when stretched. Those make no single slope. The squeezed side alone gives a dE/d ln V of −1.46 eV and the stretched side −2.09, and neither counts as a result.", "The least direct gap changes by +35 meV when squeezed and by −51 meV when stretched. Those make no single slope. The squeezed side alone gives a dE/d ln V of −1.75 eV and the stretched side −2.54, and neither counts as a result.", "Its elastic constants didn't settle whether the structure is mechanically stable, and these results are for it with its symmetry kept."]}, "run_times": {"this_property": ["r²SCAN relaxation in a fixed cell, 5 runs (12 atoms, 288 k-points): from 6 s (1 step) to 12 s (4 steps) on 16 vCPUs (AMD EPYC), summing to 45 s.", "r²SCAN single point with band energies, 3 runs (12 atoms, 75 k-points): from 9 s (bands at 21 k-points) to 13 s (bands at 40 k-points) on 4 vCPUs (AMD EPYC), summing to 32 s.", "Together these used 14 vCPU-minutes."]}}